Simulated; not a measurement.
{"formula": "ScCo3B2", "space_group": "P6/mmm", "property": "magnetocrystalline anisotropy and orbital moments", "method": {"name": "r²SCAN with spin–orbit coupling, in the projected form, by second variation, summed by tetrahedra, without the spins' canting", "program": "dft", "known_error": "On 20 ferromagnetic metals in our tests, given their measured structures and orders, it had the measured easy direction for 16 and the anisotropy constant within a factor of two for 10, but another order can reverse its sign. r²SCAN has no unique form for spins that can tilt. On 60 random magnets with small cells, in the DFT code but with smearing, older PAW data and coarser k-meshes, the spin–orbit part in its multicollinear form, which we trust less, differed from the projected form's by a median of 21%, and had the other sign for 6."}, "notes": ["The anisotropy is for 0 K, and includes the dipolar energy. We haven't tested the orbital moments against measurements.", "The remaining notes are on the crystal's structure and ground state.", "r²SCAN puts the magnetic metals Cr, Fe and Co too low in energy beside many of their compounds, so one that has been made can seem unstable, most of all where that element is among its competing phases.", "r²SCAN can give a metal moments that are too large, or that the real one lacks, and can choose the wrong order."], "values": {"anisotropy_constant_MJ_per_m3": 0.11, "anisotropy_energy_meV_per_magnetic_atom": 0.014, "easy_axis": "c", "hard_axis": "a", "direction_is_clear_of_the_k_point_error": true, "orbital_moments_μB": {"spins along c": {"Sc": -0.001, "Co": 0.018}, "spins along [120]": {"Sc": -0.002, "Co": 0.023}}}, "structure": {"cell": {"a": 4.917, "c": 2.892}, "sites": [["Sc", "1a", 0, 0, 0], ["Co", "3g", 0.5, 0, 0.5], ["B", "2c", "1/3", "2/3", 0]], "relaxed_in": "r²SCAN", "starting_structure": "a measured one from the Crystallography Open Database"}, "ground_state": {"method": "r²SCAN", "program": "dft", "energy_above_hull_meV_per_atom": 7, "magnetic_order": "antiferromagnetic", "kind_of_order_is_decided_in_this_method": false}, "notes_on_the_results": {"notes": ["In the calculated order, spins are opposed in 2/3 of the Co–Co pairs at 2.46 Å and in none at 2.89 Å. The real crystal's pattern can be another.", "Spin–orbit coupling is added to the collinear state by second variation. In r²SCAN the spin moments within atomic spheres are Co ±0.57 and ±0.54 μB.", "The easiest direction is c. Spins along [120] cost 0.0136 meV per magnetic atom more, and along a, the hardest, 0.0285. The barrier between the first two is K = 0.108 MJ/m³, to within about 0.007 from the k-points and how they are summed. The order has less symmetry than the crystal, and this is for the domain whose spins are reversed by the shortest step along [110] and kept by that along a.", "In meV per magnetic atom, the energy along [120] less that along c is made of +0.0122 from spin–orbit coupling in second variation with smearing, +0.0001 from removing the smearing and +0.0012 from the dipolar fields between the atoms (without a sample's shape). Half the change in each element's spin–orbit energy is Sc +0.0003, Co +0.0120, B +0.0000. That splits what two elements cause together equally between them, and would add up to the first part if second order were exact.", "Orbital moments are means over a site's atoms, projected on orthogonalised (Löwdin) atomic orbitals, in second variation, and positive where parallel to the atom's spin.", "The dipolar part is summed over the spin density of the run without spin–orbit coupling. It leaves out each atom's field on itself, taking an atom to be all the points that lie nearest to it.", "In its projected form, r²SCAN sees the spin density only along the direction that is being tested, so a tilt of the spins away from that direction has no exchange field. Symmetry lets the spins cant when they lie along some of these directions. The projected form leaves out the energy of that canting, which can exceed the whole anisotropy, and reverse its sign.", "The finest k-mesh has 3,328 points. The directions' energies are summed on it by tetrahedra, which have no smearing but converge more slowly with the k-mesh. The density, the spin and orbital moments and the elements' shares have a Gaussian smearing of 0.1 eV. The PAW data and the cutoff, of 561 eV, are the defaults of the DFT code."]}, "run_times": {"this_property": ["r²SCAN single point (12 atoms, 416 k-points, spin-polarised): 67 s on 4 vCPUs (Intel Xeon).", "NumPy and SciPy, dipolar sum over the spin density: 7 s on 4 vCPUs (Intel Xeon).", "r²SCAN single point with force-theorem magnetic anisotropy, continued from the converged state (12 atoms, 416 k-points, 3,328-point k-mesh for the non-self-consistent bands, spin-polarised): 21 min on 4 vCPUs (Intel Xeon).", "Together these used 88 vCPU-minutes."]}}